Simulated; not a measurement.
{"formula": "GaAl3P4", "space_group": "P-43m", "property": "core-level shift in X-ray photoemission", "of": {"line": "Al 2p", "reference": "aluminium, in space group 225"}, "method": {"name": "r²SCAN without spin–orbit coupling, with a core electron taken out of one atom in a supercell of 32 atoms, and the valence electrons relaxed (ΔSCF). Our own script subtracts the reference crystal's result", "program": "VASP 6.6.1, with our DFT code and pydefect 0.10.1 for a charged supercell's images", "known_error": "In our tests on 31 lines of mostly covalent crystals with a gap and no oxygen or halogen, it missed the measured shifts by 0.3 eV on average, usually too high, and by about 0.9 in diamond, AlN and ZnS, while in ionic oxides most shifts were about 1 eV too high."}, "notes": ["The hole leaves the supercell charged. The screening part includes a correction of +0.31 eV for its periodic images, with the electrons' permittivity of 7.8 that our DFT code gives in r²SCAN.", "Counted from the valence band's top, as the known error's measurements of such crystals are too, a shift tells as much of that top as of the atom's charge. Counted from the Fermi level, as most spectra are, the line would lie higher by up to that top's real distance from the conduction band. The top is r²SCAN's, whose error differs between kinds of state, so a small shift between two crystals with unlike tops may be the functional's.", "A positive shift is a higher binding energy than the reference's. The initial-state part is from the level's depth in the ground state, and the screening part is positive where the hole is screened less well than in the reference. Satellites, vibrations and surfaces are left out.", "The level's depth is from the crystal's own cell, and the screening part from two runs of the supercell with the same settings, with the hole and without. There the hole's atom is a species of its own, and the others may have softer PAW files.", "The reference was calculated at its measured structure.", "The remaining notes are on the crystal's structure and ground state.", "The gap in r²SCAN is typically 20 to 30% too narrow, by our tests."], "values": {"binding_energy_from_the_valence_band_top_eV": 72.4, "binding_energy_shift_eV": -0.3, "initial_state_part_eV": -1.1, "screening_part_eV": 0.8, "counted_from": "the valence band's top", "reference_counted_from": "the Fermi level"}, "structure": {"cell": {"a": 5.474}, "sites": [["Ga", "1a", 0, 0, 0], ["Al", "3c", 0, 0.5, 0.5], ["P", "4e", 0.2502, 0.2502, 0.2502]], "relaxed_in": "r²SCAN", "starting_structure": "an ordered model of a disordered alloy, made by putting other elements into a structure from the Materials Project or the Crystallography Open Database and relaxing it with the learned potential PET-OMat"}, "ground_state": {"method": "r²SCAN", "program": "our DFT code", "energy_above_hull_meV_per_atom": 3, "magnetic_order": "none"}, "run_times": {"this_property": ["Our DFT code, r²SCAN DFPT permittivity and Born charges with their ground state (8 atoms, 108 k-points, further k-points of its own for the field's response): 18 s on 4 vCPUs (AMD EPYC).", "pydefect, image-charge correction: 2 s on 4 vCPUs (AMD EPYC).", "Its runs, timed or not, include those on its reference."]}}